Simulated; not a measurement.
{"formula": "Cs3PaSe8", "space_group": "I-42m", "property": "band gap under pressure", "method": {"name": "r²SCAN+rVV10, from cells of slightly less and more volume with the shape and atoms relaxed, at 0 K", "program": "dft", "known_error": "In our tests of r²SCAN on nine mostly stiff crystals without moments, the gap's dE/d ln V was on average 1.0 eV from the measured one and its dE/dP 7 meV per GPa, though a soft crystal's error per GPa can be many times that."}, "notes": ["The slopes leave out spin–orbit coupling, which can change them.", "The remaining notes are on the crystal's structure and ground state.", "Few compounds of Pa have been made, so a missing competing phase is likelier than usual.", "The gap in r²SCAN+rVV10 is typically 20 to 30% too narrow, by our tests.", "With spin–orbit coupling a gap in r²SCAN+rVV10 is usually too narrow, so it needn't be nearer the real one than the gap without."], "caution": "Some of these results are doubtful; see the notes after them.", "structure": {"cell": {"a": 9.179, "c": 10.12}, "sites": [["Cs", "2a", 0, 0, 0], ["Cs", "4d", 0, 0.5, 0.25], ["Pa", "2b", 0, 0, 0.5], ["Se", "8i", 0.1391, 0.1391, 0.2864], ["Se", "8i", 0.2211, 0.2211, 0.4958]], "relaxed_in": "r²SCAN+rVV10", "starting_structure": "a calculated one from the Alexandria database"}, "values": {"gap_slope_with_pressure_meV_per_GPa": -1.8, "gap_slope_with_log_volume_eV": 0.03, "least_direct_gap_slope_with_log_volume_eV": -0.09, "hydrostatic_bulk_modulus_GPa": 18.6}, "ground_state": {"method": "r²SCAN+rVV10", "program": "dft", "energy_above_hull_meV_per_atom": 0, "band_gap_eV": 1.51, "band_gap_with_spin_orbit_eV": 1.33, "magnetic_order": "none"}, "notes_on_the_results": {"notes": ["With 2% less and more volume (steps of 0.02 in ln V), and the shape and atoms relaxed, the pressure changes by +0.39 and −0.35 GPa, which is a bulk modulus of 18.6 GPa. Each 1% of volume changes a by 0.29% and c by 0.42%.", "The r²SCAN+rVV10 gap changes by −1 meV when squeezed and by 0 meV when stretched, so dE/d ln V is 0.03 eV and dE/dP is −1.8 meV per GPa.", "The least direct gap changes by +1 meV when squeezed and by −2 meV when stretched, so its dE/d ln V is −0.09 eV and its dE/dP is 4.7 meV per GPa.", "A slope of under 1 eV in the volume is within the method's error, so even its sign is unsure."]}, "run_times": {"this_property": ["r²SCAN+rVV10 relaxation in a fixed cell, 5 runs (12 atoms, 5×5×5 k-mesh): from 9 s to 15 s (both of those: 1 step) on 16 vCPUs, summing to 61 s.", "r²SCAN+rVV10 single point with band energies, 3 runs (12 atoms, 3×3×3 k-mesh, bands at 33 k-points): 8 to 14 s each on 16 vCPUs (Intel Xeon), summing to 32 s.", "Together these used 25 vCPU-minutes."]}}